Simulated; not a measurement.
{"formula": "MnAlO3", "space_group": "P-1", "property": "Bader charges", "method": {"name": "r²SCAN+U (U = 1.7 eV on Mn), with Bader's analysis of the density", "program": "our DFT code", "known_error": "In our tests on over 100 crystals, our DFT code's and VASP's mean charges of an element differed by 0.01 e in the median, and by about 0.3 e at most, in perchlorates, where our DFT code's match a calculation with all the electrons."}, "notes": ["Sites are numbered by element in the order of the structure's list, and are given only where an element's atoms differ by 0.05 e or more.", "A Bader charge is not an oxidation state: in a salt it's usually smaller, and in an alloy it also counts how the atoms share the space.", "Our own script averages the atoms' charges, and gives any maximum of the density on a bond between two like atoms of a non-metal or metalloid to those atoms.", "The remaining notes are on the crystal's structure and ground state.", "In our tests on oxides, the gap in r²SCAN with a U missed measured ones by 0.5 eV on average, and was about as often too wide as too narrow.", "r²SCAN+U can choose the wrong magnetic order, or give one to a crystal that really has none."], "values": {"mean_charges_e": {"Mn": 1.83, "Al": 2.59, "O": -1.47}, "charges_of_unlike_sites_e": {"O1": -1.44, "O2": -1.49, "O3": -1.48}, "mean_basin_volumes_Å3": {"Mn": 7.9, "Al": 3.2, "O": 12.0}}, "structure": {"cell": {"a": 4.793, "b": 4.921, "c": 5.175, "alpha": 63.66, "beta": 88.92, "gamma": 62.39}, "sites": [["Mn", "2i", 0.1436, 0.216, 0.4415], ["Al", "2i", 0.351, 0.8001, 0.0444], ["O", "2i", 0.0528, 0.9972, 0.2458], ["O", "2i", 0.2856, 0.2655, 0.7592], ["O", "2i", 0.4141, 0.3517, 0.2182]], "relaxed_in": "r²SCAN+U (U = 1.7 eV on Mn)", "starting_structure": "a calculated one from the Materials Project"}, "ground_state": {"method": "r²SCAN+U", "program": "our DFT code", "energy_above_hull_meV_per_atom": 45, "magnetic_order": "antiferromagnetic"}, "run_times": {"this_property": ["Our DFT code, r²SCAN+U single point with Bader charges (10 atoms, 432 k-points, spin-polarised): 43 s on 16 vCPUs (AMD EPYC)."]}}